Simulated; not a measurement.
{"series": "Ions by the loss of O from MO(OMe)2, in the gas", "what_changes": "the central atom, M", "about": "These values are gathered from the members' own records, and the series may have further members that aren't given here. A pair of members is compared in the methods that have both. The methods disagree on it if two put it in opposite orders, each by more than any stated margin, and it's otherwise too close to tell if one is within that margin. Signs are counted likewise. A percentage is null where the mean size is within the margin. Agreement between methods doesn't show that they're right.", "quantities": [{"quantity": "the threshold at 0 K of dissociative attachment, with the electron on what is lost, in eV", "methods_and_checks": ["A threshold is the least energy that an electron has to bring for the parts at rest, with no barrier or resonance calculated, and a negative one means that the step gives out energy. Single points in PySCF, in a triple-zeta basis with diffuse functions (quadruple zeta for CCSD(T)), on ωB97X-D3(BJ) structures, with a shared spin–orbit shift and, unless the value is vertical, zero-point energy. A member may never have been made. Each ion has the lowest form that any start reached. Other isomers weren't searched for, and may lie lower. Thresholds of attachment aren't checked against measurements."], "members": [{"member": "e⁻ + VO(OMe)2 → V(OMe)2 + O⁻", "note": "ωB97M-V is 0.62 eV from CCSD(T) for this value, so the main value is unsure. CCSD(T) is unsure, since its triples move it by 1.05 eV for this value.", "ωB97M-V": 4.26, "PBE0-D3(BJ)": 4.31, "r²SCAN-D4": 4.93, "B2GP-PLYP-D3(BJ)": 4.9, "CCSD(T)": 4.88}, {"member": "e⁻ + NbO(OMe)2 → Nb(OMe)2 + O⁻", "ωB97M-V": 5.66, "PBE0-D3(BJ)": 5.6, "r²SCAN-D4": 5.81, "B2GP-PLYP-D3(BJ)": 5.98, "CCSD(T)": 5.91}, {"member": "e⁻ + TaO(OMe)2 → Ta(OMe)2 + O⁻", "note": "The methods disagree on the spin of Ta(OMe)2: the quartet is lower in PBE0-D3(BJ), by up to 0.07 eV. The relaxed Ta(OMe)2 is taken as the doublet in every method.", "ωB97M-V": 6.06, "PBE0-D3(BJ)": 6.37, "r²SCAN-D4": 6.45, "B2GP-PLYP-D3(BJ)": 6.42, "CCSD(T)": 6.3}, {"member": "e⁻ + MoO(OMe)2 → Mo(OMe)2 + O⁻", "note": "The methods disagree on the spin of MoO(OMe)2: the triplet is lower in PBE0-D3(BJ) and r²SCAN-D4, by up to 0.10 eV. The relaxed MoO(OMe)2 is taken as the singlet in every method. The methods disagree on the spin of Mo(OMe)2: the quintet is lower in PBE0-D3(BJ) and r²SCAN-D4, by up to 0.38 eV. The relaxed Mo(OMe)2 is taken as the triplet in every method. Its own record has more doubts.", "ωB97M-V": 5.19, "PBE0-D3(BJ)": 5.37, "r²SCAN-D4": 5.65, "B2GP-PLYP-D3(BJ)": 5.63, "CCSD(T)": 5.55}, {"member": "e⁻ + WO(OMe)2 → W(OMe)2 + O⁻", "note": "The methods disagree on the spin of W(OMe)2: the singlet is lower in r²SCAN-D4, by up to 0.12 eV. The relaxed W(OMe)2 is taken as the triplet in every method.", "ωB97M-V": 5.75, "PBE0-D3(BJ)": 5.96, "r²SCAN-D4": 6.33, "B2GP-PLYP-D3(BJ)": 6.19, "CCSD(T)": 6.07}, {"member": "e⁻ + PO(OMe)2 → P(OMe)2 + O⁻", "ωB97M-V": 3.86, "PBE0-D3(BJ)": 3.96, "r²SCAN-D4": 4.09, "B2GP-PLYP-D3(BJ)": 3.97, "CCSD(T)": 3.98}], "agreement": {"margin": 0.05, "all methods": {"on_each_member's_sign": {"agree": 6, "disagree": 0}, "on_each_pair's_order": {"agree": 15, "disagree": 0}}, "PBE0-D3(BJ) against ωB97M-V": {"on_each_member's_sign": {"agree": 6, "disagree": 0}, "on_each_pair's_order": {"agree": 15, "disagree": 0}, "mean_difference": 0.132, "mean_absolute_difference_as_percent_of_the_mean_size": 3.0, "mean_absolute_difference_in_changes_between_members_as_percent_of_their_mean_size": 15.1}, "r²SCAN-D4 against ωB97M-V": {"on_each_member's_sign": {"agree": 6, "disagree": 0}, "on_each_pair's_order": {"agree": 15, "disagree": 0}, "mean_difference": 0.413, "mean_absolute_difference_as_percent_of_the_mean_size": 8.1, "mean_absolute_difference_in_changes_between_members_as_percent_of_their_mean_size": 23.3}, "B2GP-PLYP-D3(BJ) against ωB97M-V": {"on_each_member's_sign": {"agree": 6, "disagree": 0}, "on_each_pair's_order": {"agree": 15, "disagree": 0}, "mean_difference": 0.385, "mean_absolute_difference_as_percent_of_the_mean_size": 7.5, "mean_absolute_difference_in_changes_between_members_as_percent_of_their_mean_size": 19.4}, "CCSD(T) against ωB97M-V": {"on_each_member's_sign": {"agree": 6, "disagree": 0}, "on_each_pair's_order": {"agree": 15, "disagree": 0}, "mean_difference": 0.318, "mean_absolute_difference_as_percent_of_the_mean_size": 6.2, "mean_absolute_difference_in_changes_between_members_as_percent_of_their_mean_size": 18.4}}}, {"quantity": "the threshold at 0 K of dissociative ionisation, in eV", "methods_and_checks": ["A threshold is the least energy that an electron has to bring for the parts at rest, with no barrier or resonance calculated, and a negative one means that the step gives out energy. Single points in PySCF, in a triple-zeta basis with diffuse functions (quadruple zeta for CCSD(T)), on ωB97X-D3(BJ) structures, with a shared spin–orbit shift and, unless the value is vertical, zero-point energy. A member may never have been made. Each ion has the lowest form that any start reached. Other isomers weren't searched for, and may lie lower. The check that follows covers only the members that are marked as within it. On 16 measured thresholds of dissociative ionisation (of halomethanes, three hydrides and three carbonyls), ωB97M-V is off by a mean of 0.25 eV (2.1%), which passes the limit of 3% that was set beforehand, as do its trends."], "members": [{"member": "e⁻ + VO(OMe)2 → V(OMe)2⁺ + O + 2 e⁻", "note": "ωB97M-V is 0.58 eV from CCSD(T) for this value, so the main value is unsure. CCSD(T) is unsure, since its triples move it by 0.98 eV for this value.", "ωB97M-V": 12.82, "PBE0-D3(BJ)": 12.79, "r²SCAN-D4": 13.58, "B2GP-PLYP-D3(BJ)": 13.29, "CCSD(T)": 13.4}, {"member": "e⁻ + NbO(OMe)2 → Nb(OMe)2⁺ + O + 2 e⁻", "note": "ωB97M-V is 0.39 eV from CCSD(T) for this value, so the main value is unsure.", "ωB97M-V": 13.71, "PBE0-D3(BJ)": 13.73, "r²SCAN-D4": 14.27, "B2GP-PLYP-D3(BJ)": 14.02, "CCSD(T)": 14.1}, {"member": "e⁻ + TaO(OMe)2 → Ta(OMe)2⁺ + O + 2 e⁻", "note": "The methods disagree on the spin of Ta(OMe)2⁺: the singlet is lower in ωB97M-V, by up to 0.07 eV. The relaxed Ta(OMe)2⁺ is taken as the triplet in every method.", "ωB97M-V": 14.24, "PBE0-D3(BJ)": 14.13, "r²SCAN-D4": 14.38, "B2GP-PLYP-D3(BJ)": 14.35, "CCSD(T)": 14.36}, {"member": "e⁻ + WO(OMe)2 → W(OMe)2⁺ + O + 2 e⁻", "note": "CCSD(T) is unsure, since its triples move it by 0.60 eV for this value.", "ωB97M-V": 13.98, "PBE0-D3(BJ)": 13.67, "r²SCAN-D4": 13.93, "B2GP-PLYP-D3(BJ)": 14.08, "CCSD(T)": 13.99}, {"member": "e⁻ + PO(OMe)2 → P(OMe)2⁺ + O + 2 e⁻", "ωB97M-V": 11.68, "PBE0-D3(BJ)": 11.9, "r²SCAN-D4": 12.13, "B2GP-PLYP-D3(BJ)": 11.75, "CCSD(T)": 11.81}], "agreement": {"margin": 0.05, "all methods": {"on_each_member's_sign": {"agree": 5, "disagree": 0}, "on_each_pair's_order": {"agree": 9, "disagree": 1}}, "PBE0-D3(BJ) against ωB97M-V": {"on_each_member's_sign": {"agree": 5, "disagree": 0}, "on_each_pair's_order": {"agree": 9, "disagree": 1}, "mean_difference": -0.042, "mean_absolute_difference_as_percent_of_the_mean_size": 1.0, "mean_absolute_difference_in_changes_between_members_as_percent_of_their_mean_size": 18.9}, "r²SCAN-D4 against ωB97M-V": {"on_each_member's_sign": {"agree": 5, "disagree": 0}, "on_each_pair's_order": {"agree": 9, "disagree": 1}, "mean_difference": 0.372, "mean_absolute_difference_as_percent_of_the_mean_size": 3.0, "mean_absolute_difference_in_changes_between_members_as_percent_of_their_mean_size": 32.5}, "B2GP-PLYP-D3(BJ) against ωB97M-V": {"on_each_member's_sign": {"agree": 5, "disagree": 0}, "on_each_pair's_order": {"agree": 10, "disagree": 0}, "mean_difference": 0.212, "mean_absolute_difference_as_percent_of_the_mean_size": 1.6, "mean_absolute_difference_in_changes_between_members_as_percent_of_their_mean_size": 16.1}, "CCSD(T) against ωB97M-V": {"on_each_member's_sign": {"agree": 5, "disagree": 0}, "on_each_pair's_order": {"agree": 9, "disagree": 1}, "mean_difference": 0.246, "mean_absolute_difference_as_percent_of_the_mean_size": 1.9, "mean_absolute_difference_in_changes_between_members_as_percent_of_their_mean_size": 22.5}}}, {"quantity": "the threshold at 0 K of dissociative attachment, with the electron on what remains, in eV", "methods_and_checks": ["A threshold is the least energy that an electron has to bring for the parts at rest, with no barrier or resonance calculated, and a negative one means that the step gives out energy. Single points in PySCF, in a triple-zeta basis with diffuse functions (quadruple zeta for CCSD(T)), on ωB97X-D3(BJ) structures, with a shared spin–orbit shift and, unless the value is vertical, zero-point energy. A member may never have been made. Each ion has the lowest form that any start reached. Other isomers weren't searched for, and may lie lower. Thresholds of attachment aren't checked against measurements."], "members": [{"member": "e⁻ + VO(OMe)2 → V(OMe)2⁻ + O", "note": "ωB97M-V is 0.63 eV from CCSD(T) for this value, so the main value is unsure. CCSD(T) is unsure, since its triples move it by 1.06 eV for this value. Its own record has more doubts.", "ωB97M-V": 5.36, "PBE0-D3(BJ)": 5.52, "r²SCAN-D4": 6.29, "B2GP-PLYP-D3(BJ)": 6.19, "CCSD(T)": 5.99}, {"member": "e⁻ + NbO(OMe)2 → Nb(OMe)2⁻ + O", "note": "In the reference determinant of B2GP-PLYP-D3(BJ), Nb(OMe)2⁻ is a mixture of spins (⟨S²⟩ is 2.31, against 2.00 for a pure triplet), which makes B2GP-PLYP-D3(BJ) less sure.", "ωB97M-V": 6.56, "PBE0-D3(BJ)": 6.66, "r²SCAN-D4": 7.05, "B2GP-PLYP-D3(BJ)": 6.95, "CCSD(T)": 6.76}, {"member": "e⁻ + TaO(OMe)2 → Ta(OMe)2⁻ + O", "note": "The methods disagree on the spin of Ta(OMe)2⁻: the singlet is lower in r²SCAN-D4, by up to 0.06 eV. The relaxed Ta(OMe)2⁻ is taken as the triplet in every method. In the reference determinant of B2GP-PLYP-D3(BJ), Ta(OMe)2⁻ is a mixture of spins (⟨S²⟩ is 2.19, against 2.00 for a pure triplet), which makes B2GP-PLYP-D3(BJ) less sure.", "ωB97M-V": 7.24, "PBE0-D3(BJ)": 7.32, "r²SCAN-D4": 7.74, "B2GP-PLYP-D3(BJ)": 7.57, "CCSD(T)": 7.33}, {"member": "e⁻ + WO(OMe)2 → W(OMe)2⁻ + O", "ωB97M-V": 7.23, "PBE0-D3(BJ)": 7.26, "r²SCAN-D4": 7.7, "B2GP-PLYP-D3(BJ)": 7.67, "CCSD(T)": 7.39}, {"member": "e⁻ + PO(OMe)2 → P(OMe)2⁻ + O", "ωB97M-V": 4.74, "PBE0-D3(BJ)": 4.84, "r²SCAN-D4": 5.11, "B2GP-PLYP-D3(BJ)": 4.86, "CCSD(T)": 4.77}], "agreement": {"margin": 0.05, "all methods": {"on_each_member's_sign": {"agree": 5, "disagree": 0}, "on_each_pair's_order": {"agree": 9, "disagree": 1}}, "PBE0-D3(BJ) against ωB97M-V": {"on_each_member's_sign": {"agree": 5, "disagree": 0}, "on_each_pair's_order": {"agree": 9, "disagree": 0, "too_close_to_tell": 1}, "mean_difference": 0.094, "mean_absolute_difference_as_percent_of_the_mean_size": 1.5, "mean_absolute_difference_in_changes_between_members_as_percent_of_their_mean_size": 4.1}, "r²SCAN-D4 against ωB97M-V": {"on_each_member's_sign": {"agree": 5, "disagree": 0}, "on_each_pair's_order": {"agree": 9, "disagree": 0, "too_close_to_tell": 1}, "mean_difference": 0.552, "mean_absolute_difference_as_percent_of_the_mean_size": 8.9, "mean_absolute_difference_in_changes_between_members_as_percent_of_their_mean_size": 16.7}, "B2GP-PLYP-D3(BJ) against ωB97M-V": {"on_each_member's_sign": {"agree": 5, "disagree": 0}, "on_each_pair's_order": {"agree": 9, "disagree": 0, "too_close_to_tell": 1}, "mean_difference": 0.422, "mean_absolute_difference_as_percent_of_the_mean_size": 6.8, "mean_absolute_difference_in_changes_between_members_as_percent_of_their_mean_size": 22.3}, "CCSD(T) against ωB97M-V": {"on_each_member's_sign": {"agree": 5, "disagree": 0}, "on_each_pair's_order": {"agree": 9, "disagree": 0, "too_close_to_tell": 1}, "mean_difference": 0.222, "mean_absolute_difference_as_percent_of_the_mean_size": 3.6, "mean_absolute_difference_in_changes_between_members_as_percent_of_their_mean_size": 19.1}}}]}